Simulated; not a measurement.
{"formula": "BiTeI", "space_group": "P2_1/m", "property": "point defect", "of": {"defect": "I vacancy"}, "method": {"name": "HSE06 supercell at one k-point, with the atoms held where r²SCAN+rVV10 left them after a search in PBEsol, and corrected for its size", "program": "VASP 6.6.1, with our DFT code for the band gap and the permittivities, and pydefect 0.10.1 for the correction", "known_error": "Seven anion vacancies' levels were 0.5 eV from measured ones on average."}, "notes": ["Charges from +1 to −1 were calculated, in a supercell of 48 atoms whose images lie 13.5 Å apart. There, at one mean-value k-point, away from Γ, VASP relaxed seven defect structures with PBEsol, and then, with r²SCAN+rVV10, the best at each charge that the defect held. A relaxation stops, often at its first step in the second functional, once it is predicted to gain under 4 meV more in the first or 8 meV in the second, and that gain is counted. One that runs out of steps may have up to 50 meV left. The size correction (after Kumagai and Oba) uses a static permittivity of 8 to 36 by axis.", "The remaining notes are on the crystal's structure and ground state.", "Without spin–orbit coupling, the gap in r²SCAN+rVV10 of a compound of Pb, Bi or Po can be far wider than the real one, as it is in PbTe and Bi₂Te₃.", "With spin–orbit coupling a gap in r²SCAN+rVV10 is usually too narrow, so it needn't be nearer the real one than the gap without."], "caution": "Some of these results are doubtful; see the notes after them.", "structure": {"cell": {"a": 6.97, "b": 4.36, "c": 7.677, "beta": 90.81}, "sites": [["Bi", "2e", 0.0129, 0.25, 0.2288], ["Te", "2e", 0.7359, 0.25, 0.9208], ["I", "2e", 0.273, 0.25, 0.5887]], "relaxed_in": "r²SCAN+rVV10", "starting_structure": "a calculated one from the Alexandria database"}, "values": {"host_band_gap_eV": 1.73, "stable_charges": null, "transition_levels": [{"charges": "+1/-1", "above_valence_band_eV": null, "below_conduction_band_eV": null}]}, "ground_state": {"method": "r²SCAN+rVV10", "program": "our DFT code", "energy_above_hull_meV_per_atom": 10, "magnetic_order": "none"}, "notes_on_the_results": {"notes": ["VASP then ran HSE06 on two of the defect's structures and on the perfect cell, with the atoms held. Those are the states that were stable in r²SCAN or might become so, and the hybrid hasn't tested any other charge. The valence-band top is the perfect cell's highest level, moved by r²SCAN's step from its k-point to the true top, and the gap of 1.7 eV is HSE06's by our DFT code. These values leave out spin–orbit coupling, which narrows the ground state's gap by 1.02 eV.", "As the Fermi level rises through the gap, the defect's charge seems to go from +1 to −1. (+1/−1) isn't settled: at a charge of 0, the search for a trapped electron found only one that has at most a quarter of its orbital on any one atom, and whose depth this method can't give. Such a carrier can still be a small polaron that one atom shares with its neighbours. By r²SCAN or r²SCAN+rVV10, with the self-interaction taken out, most that we examined had over two thirds of their orbital on seven atoms. Whatever that state's energy, the charges +1 and −1 cross 1.21 eV above the valence-band top and 0.52 eV below the conduction-band bottom, so the donor level is at least that deep. The charge of −1 may not be stable at all, since the state at a charge of 0 may lie lower.", "Counting from the valence-band top, the study from r²SCAN+rVV10's energies, in the same gap, has (+1/−1) unsettled at 1.14 eV. Not all of that study's levels are settled.", "At a charge of +1, its 3 nearest Bi (at first 3.28 Å away) move about 0.1 Å outwards. At a charge of −1, its 3 nearest Bi (at first 3.28 Å away) move by up to 0.4 Å inwards.", "The study in r²SCAN has these doubts, which the hybrid hasn't tested. With the Fermi level at the conduction-band bottom, Te on I's site and a distant vacancy of Te together cost 0.9 eV less, so there this vacancy may turn into such a pair.", "The remaining notes are on the crystal's structure and ground state.", "The crystal lies 10 meV per atom above another structure of this formula, one from the Materials Project in space group P3m1."]}, "run_times": {"this_property": ["Our DFT code, r²SCAN single point, 2 runs (6 atoms): 10 s (48 k-points) and 14 s (168 k-points) on 4 vCPUs (Intel Xeon).", "Our DFT code, r²SCAN single point with band energies, 4 runs (6 atoms): from 11 s (105 k-points, bands at 4 k-points) to 26 s (48 k-points, bands at 95 k-points) on 4 vCPUs (Intel Xeon), summing to 65 s.", "Our DFT code, HSE06 single point with band energies (6 atoms, 48 k-points, bands at 5 k-points): 60 s on 16 vCPUs (AMD EPYC).", "Our DFT code, r²SCAN DFPT Γ-point phonons, permittivity and Born charges with their ground state (6 atoms, 72 k-points, 270-point k-mesh for the density and further k-points of its own for the field's response): 55 s on 16 vCPUs (AMD EPYC).", "pydefect, finite-size charge corrections, 11 runs: 2 to 4 s each on 4 vCPUs, summing to 25 s.", "Its runs, timed or not, include those on the perfect crystal, and the semilocal search for the defect's structures."]}}